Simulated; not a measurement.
{"formula": "BiFeO3", "space_group": "Pnma", "property": "magnetic ground state among collinear orders", "method": {"name": "r²SCAN+U (U = 2.5 eV on Fe)", "program": "dft", "known_error": "On oxides and halides with a U in our tests, it told rightly whether a magnet has a net moment or is an antiferromagnet in 158 of 184, missed measured ordered moments by 0.3 μB on average, and gave an order to 10 of 11 that really have none."}, "notes": ["The moments are spins alone, and a site's is that within a sphere whose radius is about 0.4 of its atom's shortest bond.", "The values with spin–orbit coupling rest on a further run, with no atom moved and the spins started along c. All the others leave it out.", "A real form can lie above another if it is made at high pressure or temperature. DFT can also misrank two forms, as r²SCAN puts rutile above anatase, and hcp Co above bcc.", "In our tests on oxides, the gap in r²SCAN with a U missed measured ones by 0.5 eV on average, and was about as often too wide as too narrow.", "With spin–orbit coupling a gap in r²SCAN+U is usually too narrow, so it needn't be nearer the real one than the gap without."], "caution": "Some of these results are doubtful; see the notes after them.", "structure": {"cell": {"a": 5.663, "b": 7.81, "c": 5.437}, "sites": [["Bi", "4c", 0.0484, 0.25, 0.4916], ["Fe", "4a", 0, 0, 0], ["O", "4c", 0.4719, 0.25, 0.5961], ["O", "8d", 0.1989, 0.5462, 0.6946]], "relaxed_in": "r²SCAN+U (U = 2.5 eV on Fe)", "starting_structure": "a calculated one from the Materials Project"}, "values": {"magnetic_order": "antiferromagnetic", "kind_of_order_is_decided_in_this_method": true, "net_moment_μB_per_formula_unit": 0.0, "site_moments_μB": {"Fe": [3.95, -3.95]}, "with_spin_orbit": {"sizes_of_spin_moments_μB": {"Fe": 3.95}}, "without_it_on_the_same_k_points": {"sizes_of_spin_moments_μB": {"Fe": 3.95}}, "list_of_orders": [{"order": "the ground state's order (spins opposed in all of the Fe–Fe pairs at 3.92 Å, all at 3.94 Å and none at 5.45 Å)", "energy_meV_per_magnetic_atom": -191}, {"order": "spins opposed in half of the Fe–Fe pairs at 3.92 Å, all at 3.94 Å and none at 5.45 Å", "energy_meV_per_magnetic_atom": -164}, {"order": "spins opposed in none of the Fe–Fe pairs at 3.92 Å, all at 3.94 Å and none at 5.45 Å", "energy_meV_per_magnetic_atom": -136}, {"order": "spins opposed in all of the Fe–Fe pairs at 3.92 Å, half at 3.94 Å and none at 5.45 Å", "energy_meV_per_magnetic_atom": -135}, {"order": "parallel spins", "energy_meV_per_magnetic_atom": 0}]}, "measured": ["Measured on BiFeO3 (perovskite): saturation moment per atom 0.01 μB (in a saturating field, 5 K, weak ferromagnetism of canted antiferromagnet, epitaxial film, SQUID magnetometry)."], "ground_state": {"method": "r²SCAN+U", "program": "dft", "energy_above_hull_meV_per_atom": 23}, "notes_on_the_results": {"notes": ["By their coarse meshes of k-points, the list's energies can be several meV off.", "Another structure of this formula, a measured one (COD 2102909) in space group R3c, lies 19 meV per atom below the crystal.", "Spins are opposed in all of the Fe–Fe pairs at 3.91 Å and in all at 3.93 Å. The spins form alternating (110) layers, 2.3 Å apart. The pairs that O bridges at over 140° are Fe–O–Fe at 3.91 Å (149°) and 3.93 Å (149°), all opposed.", "This is the lowest state found from 18 collinear starts. The list's distances and energies, per Fe, are from rougher runs with fewer k-points, on the structure relaxed from parallel spins. With the two compared states relaxed and with the full k-points, this state lies 197 meV per Fe below parallel spins. The list leaves out further states, from −134 up."]}}